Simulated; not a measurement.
{"formula": "KH4C2PO6", "space_group": "P2_1", "property": "Bader charges", "method": {"name": "r²SCAN, with Bader's analysis of the density", "program": "our DFT code", "known_error": "In our tests on over 100 crystals, our DFT code's and VASP's mean charges of an element differed by 0.01 e in the median, and by about 0.3 e at most, in perchlorates, where our DFT code's match a calculation with all the electrons."}, "notes": ["Sites are numbered by element in the order of the structure's list, and are given only where an element's atoms differ by 0.05 e or more.", "A Bader charge is not an oxidation state: in a salt it's usually smaller, and in an alloy it also counts how the atoms share the space.", "Our own script averages the atoms' charges, and gives any maximum of the density on a bond between two like atoms of a non-metal or metalloid to those atoms.", "The remaining notes are on the crystal's structure and ground state.", "The gap in r²SCAN is typically 20 to 30% too narrow, by our tests."], "values": {"mean_charges_e": {"K": 0.9, "H": 0.39, "C": 1.09, "P": 3.87, "O": -1.42}, "charges_of_unlike_sites_e": {"H1": 0.66, "H2": 0.11, "H3": 0.1, "H4": 0.68, "C1": 1.7, "C2": 0.48, "O1": -1.24, "O2": -1.28, "O3": -1.55, "O4": -1.38, "O5": -1.54, "O6": -1.5}, "mean_basin_volumes_Å3": {"K": 20.2, "H": 3.5, "C": 6.3, "P": 2.9, "O": 17.2}}, "structure": {"cell": {"a": 7.89, "b": 4.591, "c": 8.589, "beta": 100.09}, "sites": [["K", "2a", 0.2136, 0, 0.0305], ["H", "2a", 0.0492, 0.3714, 0.7137], ["H", "2a", 0.2142, 0.2611, 0.4991], ["H", "2a", 0.3813, 0.3989, 0.4077], ["H", "2a", 0.4781, 0.1029, 0.792], ["C", "2a", 0.1343, 0.5863, 0.33], ["C", "2a", 0.2691, 0.4602, 0.4583], ["P", "2a", 0.3692, 0.5536, 0.7617], ["O", "2a", 0.0579, 0.8196, 0.3699], ["O", "2a", 0.1012, 0.4705, 0.199], ["O", "2a", 0.2129, 0.4367, 0.8205], ["O", "2a", 0.318, 0.6643, 0.583], ["O", "2a", 0.4549, 0.8095, 0.8524], ["O", "2a", 0.4941, 0.8078, 0.2454]], "relaxed_in": "r²SCAN", "starting_structure": "a measured one from the Crystallography Open Database"}, "ground_state": {"method": "r²SCAN", "program": "our DFT code", "energy_above_hull_meV_per_atom": 101, "magnetic_order": "none"}, "run_times": {"this_property": ["Our DFT code, r²SCAN single point with Bader charges (28 atoms, 120 k-points): 20 s on 16 vCPUs (AMD EPYC)."]}}